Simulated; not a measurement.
{"material": "amorphous Hf₇₀Al₂₂Zr₈ oxide", "nominal_atomic_percent": {"Al": 7.61, "Hf": 24.22, "O": 65.4, "Zr": 2.77}, "how_its_cells_were_made": "The learned potential PET-MAD-S 1.6 cooled 6 melts of about 100 atoms (starting temperature 4000 to 4500 K) at 88 to 270 K/ps, with its pressure corrected to DFT's, to 45% of their starting temperature, and then to 300 K in a few ps. VASP, in r²SCAN+rVV10 without spin, then relaxed each glass's atoms and volume at 0 K. Springs kept the hot anions from pairing. So fast a quench leaves more disorder than a real glass has, and the composition may really crystallise or unmix.", "cell": "Number 5 of 6. One cell's values scatter about the glass's.", "atoms_in_the_cell": {"Al": 8, "Hf": 24, "O": 66, "Zr": 3}, "structure": {"method": "A learned potential's quench, last relaxed in r²SCAN+rVV10 by our DFT code.", "cubic_cell_side_angstrom": 10.815, "positions_angstrom": {"Al": [[3.27, 0.71, 6.41], [8.77, 5.56, 5.1], [10.06, 3.75, 7.6], [1.85, 7.57, 9.04], [7.45, 9.91, 6.45], [1.85, 3.56, 6.05], [0.39, 6.24, 6.76], [9.64, 0.61, 3.23]], "Hf": [[9.73, 8.73, 8.18], [6.06, 7.09, 5.7], [5.11, 1.29, 9.53], [9.04, 3.98, 1.86], [0.71, 3.01, 10.48], [4.24, 6.64, 3.11], [1.68, 7.64, 1.57], [4.76, 7.71, 8.38], [7.19, 8.86, 3.07], [6.73, 6.09, 0.32], [3.82, 4.49, 8.64], [2.07, 10.53, 9.12], [2.53, 8.63, 5.61], [1.88, 0.67, 1.43], [8.73, 1.19, 8.3], [10.03, 8.29, 4.33], [1.9, 4.09, 2.6], [7.42, 9.19, 10.41], [5.11, 3.74, 1.4], [8.06, 2.59, 4.87], [6.97, 4.49, 7.85], [5.11, 0.4, 4.01], [4.88, 3.57, 5.01], [4.31, 9.84, 1.0]], "O": [[5.66, 5.64, 2.04], [7.17, 1.33, 9.63], [0.39, 0.84, 2.6], [1.86, 1.79, 6.01], [1.42, 4.0, 4.43], [0.73, 8.96, 9.13], [7.58, 5.92, 6.38], [3.79, 0.75, 8.11], [8.54, 1.94, 2.77], [10.32, 10.66, 7.92], [8.04, 9.91, 8.56], [8.24, 10.51, 0.83], [6.09, 7.56, 9.88], [7.75, 0.91, 6.63], [10.49, 4.33, 9.33], [0.06, 7.72, 2.62], [9.01, 9.78, 3.35], [3.57, 0.33, 2.52], [4.97, 5.63, 4.79], [3.48, 3.99, 6.57], [1.53, 7.5, 7.1], [1.99, 10.31, 7.05], [7.78, 5.47, 9.47], [2.03, 9.53, 0.93], [3.24, 8.83, 9.22], [5.89, 10.24, 2.27], [5.44, 1.88, 0.67], [0.9, 1.0, 10.33], [10.08, 6.66, 8.05], [5.6, 10.13, 10.23], [3.17, 6.37, 8.9], [0.99, 6.86, 10.58], [7.12, 3.73, 1.17], [3.73, 10.22, 5.2], [4.91, 4.8, 10.55], [8.06, 7.32, 4.24], [6.6, 3.52, 6.0], [8.43, 3.19, 8.25], [2.58, 5.82, 2.03], [2.59, 7.69, 3.87], [5.54, 7.97, 3.9], [9.02, 9.01, 6.23], [5.43, 3.16, 8.58], [8.75, 5.77, 1.0], [6.69, 10.18, 4.79], [2.24, 2.68, 1.18], [8.43, 4.41, 3.74], [0.8, 4.57, 7.02], [5.4, 5.84, 7.75], [4.12, 7.7, 6.41], [9.25, 3.98, 5.98], [9.7, 1.24, 4.89], [3.93, 3.74, 3.09], [2.35, 3.43, 9.39], [10.33, 6.45, 5.26], [4.41, 1.69, 5.5], [6.32, 8.62, 7.09], [3.95, 7.96, 1.52], [9.36, 2.51, 0.32], [9.03, 8.0, 9.97], [3.41, 0.48, 10.59], [10.55, 2.09, 7.59], [7.17, 7.93, 1.29], [0.21, 4.25, 1.4], [6.15, 2.25, 3.8], [0.63, 9.53, 5.03]], "Zr": [[7.59, 1.57, 0.79], [0.28, 0.52, 6.21], [9.84, 6.1, 10.09]]}}, "density": {"method": "The volume that VASP's r²SCAN+rVV10 gave after the learned potential's quench.", "known_error": "It was 4% from the measured density (root mean square) in 45 oxide glasses and dense films.", "g_per_cm3": 7.65}, "thermal_conductivity": {"method": "Calculated by the harmonic theory of Allen and Feldman, in r²SCAN+rVV10 without spin, by our plane-wave PAW DFT code. That relaxed the cell's atoms again at its volume, to 0.003 eV/Å, and found its force constants by perturbation theory, at 500 eV and Γ. They were interpolated to 4×4×4 wavevectors, with the long-ranged forces of the Born charges. A mode's diffusivity sums its couplings to the others by the heat flux, and we gave that sum's delta function a Gaussian's standard deviation of 1.2 meV, which is four spacings of the lower half of the modes. The modes have Bose–Einstein statistics, and the structure is frozen at every temperature. Anharmonicity, the long free paths of sound waves, any electrons' heat and a film's interfaces are left out.", "known_error": "It usually reads low, and it failed its check on films. For about 55 bulk oxide glasses at room temperature, it gave a median 0.8 of the measured value, and 0.65 to 1.1 for eight in ten. About a quarter of those were measured as diffusivities, which we multiplied by our own heat capacities. For 19 oxide and nitride films the median was 0.8 too, but that range was 0.5 to 1.6, and it predicted the changes between one laboratory's films no better than assuming none. In–Zn and In–Ga–Zn oxides read 0.45 to 0.75, and no oxide of Hf or Zr could be checked. Other temperatures are nearly unchecked, and the cold values can be much lower still, as Si₃N₄'s was at 100 K.", "at_300_k_w_per_m_k": 0.814, "along_x_y_and_z_at_300_k_w_per_m_k": [0.851, 0.82, 0.77], "by_temperature_w_per_m_k": {"100 K": 0.384, "150 K": 0.537, "200 K": 0.657, "250 K": 0.747, "300 K": 0.814, "400 K": 0.898, "500 K": 0.946, "600 K": 0.975}}, "dielectric_response": {"method": "Perturbation theory in r²SCAN+rVV10 by our DFT code, on a shifted 2×2×2 mesh, with the ions' part from the harmonic modes at Γ. One soft mode can dominate that part in a cell.", "known_error": "These weren't themselves checked against measurements. In 356 oxide cells both constants were a median 2% above those of a method in VASP, whose static constant erred by about 25% against measured oxides. That one was 1.6 to 1.8 times too high for five of nine films with much La or Zr, and only 0.4 to 0.6 of the four highest measured constants, those of Nb₂O₅, SrTa₂O₆, LaLuO₃ and a bismuth borate.", "electronic_dielectric_constant": 3.98, "static_dielectric_constant": 16.9, "mean_born_charges_e": {"Al": 3.03, "Hf": 4.92, "O": -2.39, "Zr": 5.09}}, "notes_on_the_results": {"remarks": ["1 of the 6 melts showed Bragg peaks at first, and ended amorphous only when cooled again, faster."]}, "run_times": ["r²SCAN+rVV10 relaxation, perturbation theory with a field and Allen–Feldman sums in our DFT code (101 atoms): 608 s on 16 vCPUs (AMD EPYC)."]}